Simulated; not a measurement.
{"material": "amorphous SiO₂/largely crystalline HfO₂ with an oxide layer of 75% Te and 25% Zr", "family": "dipole layers between amorphous silica and largely crystalline hafnia", "design": {"dopant": "Te", "codopant": "Zr", "share": 25}, "added_cations_1e14_per_cm2": {"Te": 5.44, "Zr": 1.81}, "method": "Learned potentials made this structure. NEP89 quenched the two films, and PET-MAD relaxed them, and then, with every mass set to 25 u, melted the middle of the stack at 5000 K, held it at 3200 K for 4.5 ps, cooled it to 1400 K in 9 ps and then to 100 K, and relaxed it. r²SCAN at 500 eV (PAW, Γ point, dipole correction) then relaxed it for up to 12 steps, towards 0.12 eV/Å. Atoms tagged 0 stayed where the potentials put them, and those tagged 2 moved as one body. The undoped stacks' and crystalline oxides' values were calculated beforehand in the DFT code, with the same PAW files. A threshold shift is the vacuum step of a blank, which is the same stack with a layer of HfO₂, less this stack's.", "check_against_measurements": "This method missed its check: for six elements, differences between mean shifts were 0.32 V off, where 0.25 was allowed and predicting no change gives 0.44. That supports a large change's direction, and not its size. The other quantities are unchecked. No measured shift was compared for Te. No measured shift was compared for Zr.", "limits": "There is no silicon channel, gate metal or fixed charge, and the layer was put at the interface by hand. The potentials have no explicit long-range electrostatics. PET-MAD's energies favour large dipoles more than r²SCAN's do, so it probably exaggerates differences between layers. The slab's free faces can set its gap. The melt's height is fixed by an assumed volume for each oxide, which the added thickness mostly repeats.", "note": "This is one small glass. Its step scatters from glass to glass by 0.6 to 1.2 V, depending on the layer, so only the mean of many is a prediction. A state's shares are as the DFT code divides it among the atoms, and another division would give other shares.", "zero_of_the_shifts": "The blank only adds HfO₂ to HfO₂, which should shift nothing, yet its vacuum step lies 0.26 ± 0.05 V from that of the stack with no layer, for an unknown cause. So the zero of these shifts is unsure by about that much, and those from the blank were mostly more negative than the measured ones.", "threshold_shift_of_all_cells_V": {"mean": -0.697, "standard_error": 0.067, "cells": 126, "mean_from_the_stack_with_no_layer": -0.439}, "r2SCAN": {"vacuum_step_hafnia_less_silica_eV": 0.049, "slab_gap_eV": 3.546, "highest_filled_state_shares": {"Si": 0.0, "O": 0.95, "Hf": 0.05, "Zr": 0.0, "Te": 0.0}, "lowest_empty_state_shares": {"Si": 0.02, "O": 0.49, "Hf": 0.03, "Zr": 0.01, "Te": 0.45}, "threshold_shift_V": -1.901, "largest_force_left_eV_per_angstrom": 0.064, "dopants": {"Te": {"effective_coordination_number": 2.91, "oxygen_bond_angstrom": 1.886, "share_of_its_oxygens_on_Si": 0.12, "share_of_its_oxygens_on_Hf": 0.53}, "Zr": {"effective_coordination_number": 5.6, "oxygen_bond_angstrom": 2.096, "share_of_its_oxygens_on_Si": 0.0, "share_of_its_oxygens_on_Hf": 0.64}}, "Si_O_Si_bridges": 47, "oxygens_on_one_Si": 2, "O_O_bonds": 0}, "structure_from_the_learned_potentials": {"cell_angstrom": [10.5, 10.5, 30.0], "elements": "Si Si Si O O O O O Si O O O O O O O O O Si O Si O O O Si O O O O O Si O Si O O Si Si O Si Si Si O O O Si O O O Si O O Si O Si Si O O O O O O O O Si O O O Si Si O Si Si Hf O O Hf Hf O Hf O O O O O O Hf O Hf O Hf Hf O O Hf Hf O O O O Hf O O Hf O O O O Hf Hf Hf O Hf O O O O O Hf O O O O O Hf O Hf Hf O Hf O O O Hf O Hf O O O O O Hf O O O O O Zr O O O Zr O Te O Te Te O Te O Te O Te O O O O O O", "tags": "101000110010010110110100101010110101100011110110011011010001100101011000122122212221121222221212122211121121112211112121112121221111222221211121111111111111111111111111", "positions_angstrom": [[4.972, 7.987, 11.405], [5.356, 6.507, 5.955], [5.515, 1.625, 9.281], [4.18, 5.397, 5.794], [1.628, 4.806, 5.723], [1.114, 8.47, 7.889], [4.637, 2.442, 10.366], [4.785, 3.857, 12.535], [8.049, 5.33, 6.167], [6.78, 2.412, 8.62], [0.17, 1.264, 12.577], [6.089, 2.103, 6.103], [2.906, 4.525, 8.019], [2.918, 1.956, 12.399], [0.042, 10.028, 6.091], [8.5, 2.676, 12.746], [5.148, 6.563, 12.199], [6.75, 5.894, 5.362], [2.864, 5.606, 9.227], [5.84, 9.157, 12.13], [1.043, 8.726, 6.297], [5.517, 7.911, 9.882], [2.514, 9.02, 5.738], [9.442, 9.755, 8.423], [0.408, 1.874, 9.577], [4.476, 9.098, 7.641], [3.371, 8.232, 11.277], [7.927, 3.803, 6.676], [2.023, 9.995, 12.503], [8.487, 1.21, 6.872], [0.322, 4.799, 10.533], [1.553, 1.019, 10.354], [0.017, 8.71, 9.047], [0.336, 4.997, 12.154], [3.513, 2.834, 6.082], [1.675, 0.977, 11.975], [9.161, 1.432, 11.925], [0.571, 7.324, 5.637], [4.574, 1.642, 6.455], [4.758, 7.742, 8.475], [4.454, 2.358, 11.972], [9.459, 1.669, 10.332], [8.021, 0.248, 11.998], [6.109, 0.347, 10.107], [0.358, 5.767, 6.076], [0.842, 3.386, 9.943], [0.855, 8.964, 10.409], [5.62, 6.753, 7.538], [9.351, 6.058, 8.602], [1.44, 5.847, 9.976], [9.345, 5.015, 9.857], [4.083, 9.208, 6.061], [3.867, 5.145, 10.422], [1.282, 5.964, 13.106], [9.804, 0.37, 7.295], [9.57, 7.453, 9.357], [4.896, 7.964, 5.336], [0.142, 5.61, 7.697], [4.504, 1.344, 8.059], [5.572, 1.286, 12.501], [2.82, 5.486, 12.89], [0.369, 1.413, 7.999], [4.37, 0.25, 5.637], [4.153, 5.272, 12.011], [9.456, 5.36, 5.34], [1.167, 7.499, 12.571], [3.315, 7.041, 8.642], [1.842, 8.628, 11.648], [6.419, 0.123, 11.697], [8.207, 6.273, 7.488], [3.06, 4.377, 6.395], [7.349, 2.369, 7.084], [8.365, 10.393, 16.95], [9.861, 5.184, 24.608], [6.364, 7.991, 24.663], [8.158, 10.244, 20.448], [1.115, 9.142, 24.232], [9.863, 10.434, 24.609], [8.112, 3.891, 24.237], [2.894, 2.65, 17.233], [1.113, 7.672, 22.842], [1.111, 5.147, 22.65], [2.862, 5.184, 24.603], [6.708, 3.714, 20.217], [8.567, 9.187, 18.613], [2.863, 1.308, 23.133], [1.182, 1.034, 19.199], [8.115, 9.141, 24.236], [6.36, 2.741, 24.664], [6.362, 1.305, 23.139], [1.112, 3.892, 24.231], [8.11, 2.42, 22.85], [8.877, 3.862, 18.194], [2.864, 6.558, 23.133], [8.178, 5.018, 20.526], [4.621, 10.397, 22.651], [6.434, 9.004, 20.473], [2.864, 7.994, 24.659], [4.618, 5.148, 22.652], [4.613, 3.892, 24.234], [10.04, 1.329, 17.31], [2.865, 6.267, 20.983], [1.149, 10.086, 20.56], [8.114, 7.671, 22.847], [8.021, 1.086, 15.179], [9.606, 3.262, 15.289], [8.112, 5.144, 22.653], [2.779, 7.48, 19.224], [9.939, 7.618, 19.265], [2.796, 2.367, 19.391], [4.616, 7.672, 22.845], [9.861, 1.306, 23.136], [2.917, 8.956, 20.737], [8.134, 1.286, 18.99], [4.432, 1.169, 15.535], [6.334, 6.198, 20.988], [8.112, 10.395, 22.654], [6.186, 2.138, 18.997], [6.362, 5.182, 24.61], [9.826, 1.048, 20.967], [2.808, 3.765, 20.897], [1.074, 6.269, 19.125], [1.111, 10.397, 22.649], [10.006, 2.295, 19.26], [9.866, 7.993, 24.659], [4.599, 10.117, 20.492], [4.617, 9.142, 24.234], [1.111, 2.421, 22.842], [1.084, 4.896, 20.564], [4.545, 3.399, 19.199], [6.282, 1.012, 20.87], [9.895, 6.329, 21.01], [6.364, 6.555, 23.137], [4.614, 2.422, 22.844], [9.862, 6.556, 23.135], [6.363, 10.432, 24.612], [2.864, 10.434, 24.602], [9.775, 3.767, 20.722], [2.861, 2.744, 24.657], [5.981, 2.902, 17.054], [4.599, 4.865, 20.56], [2.952, 1.006, 21.021], [9.863, 2.743, 24.661], [9.824, 9.016, 20.789], [10.333, 9.811, 15.89], [8.144, 6.5, 19.124], [4.539, 10.098, 16.966], [5.064, 8.797, 15.534], [1.133, 3.533, 19.005], [4.422, 0.906, 18.879], [6.238, 7.406, 19.186], [7.91, 8.841, 15.711], [1.16, 7.685, 15.952], [2.376, 10.218, 16.843], [0.982, 0.784, 16.125], [7.882, 2.829, 14.602], [1.133, 8.774, 18.988], [4.348, 2.954, 16.086], [4.488, 8.804, 18.71], [9.601, 4.777, 16.656], [2.577, 7.206, 17.07], [6.562, 7.586, 15.452], [6.417, 0.151, 17.421], [4.539, 6.239, 19.099], [0.926, 5.977, 14.688], [10.189, 7.228, 17.038], [6.306, 7.114, 17.213], [8.064, 5.374, 15.838]]}, "structure_after_r2SCAN": {"cell_angstrom": [10.5, 10.5, 30.0], "elements": "Si Si Si O O O O O Si O O O O O O O O O Si O Si O O O Si O O O O O Si O Si O O Si Si O Si Si Si O O O Si O O O Si O O Si O Si Si O O O O O O O O Si O O O Si Si O Si Si Hf O O Hf Hf O Hf O O O O O O Hf O Hf O Hf Hf O O Hf Hf O O O O Hf O O Hf O O O O Hf Hf Hf O Hf O O O O O Hf O O O O O Hf O Hf Hf O Hf O O O Hf O Hf O O O O O Hf O O O O O Zr O O O Zr O Te O Te Te O Te O Te O Te O O O O O O", "tags": "101000110010010110110100101010110101100011110110011011010001100101011000122122212221121222221212122211121121112211112121112121221111222221211121111111111111111111111111", "positions_angstrom": [[4.954, 8.018, 11.395], [5.356, 6.507, 5.955], [5.511, 1.631, 9.283], [4.18, 5.397, 5.794], [1.628, 4.806, 5.723], [1.114, 8.47, 7.889], [4.628, 2.462, 10.347], [4.779, 3.874, 12.51], [8.049, 5.33, 6.167], [6.78, 2.412, 8.62], [0.139, 1.329, 12.534], [6.089, 2.103, 6.103], [2.906, 4.525, 8.019], [2.897, 1.992, 12.371], [0.042, 10.028, 6.091], [8.446, 2.776, 12.54], [5.098, 6.59, 12.185], [6.75, 5.894, 5.362], [2.857, 5.606, 9.224], [5.844, 9.168, 12.116], [1.043, 8.726, 6.297], [5.511, 7.915, 9.877], [2.514, 9.02, 5.738], [9.442, 9.755, 8.423], [0.414, 1.862, 9.568], [4.476, 9.098, 7.641], [3.367, 8.317, 11.249], [7.927, 3.803, 6.676], [1.964, 10.024, 12.512], [8.487, 1.21, 6.872], [0.308, 4.782, 10.5], [1.564, 1.025, 10.345], [0.017, 8.71, 9.047], [0.305, 4.975, 12.109], [3.513, 2.834, 6.082], [1.65, 1.01, 11.97], [9.13, 1.471, 11.868], [0.571, 7.324, 5.637], [4.574, 1.642, 6.455], [4.758, 7.742, 8.475], [4.438, 2.373, 11.952], [9.456, 1.629, 10.272], [8.011, 0.271, 11.975], [6.09, 0.349, 10.1], [0.358, 5.767, 6.076], [0.832, 3.381, 9.904], [0.846, 9.003, 10.392], [5.62, 6.753, 7.538], [9.351, 6.058, 8.602], [1.427, 5.837, 9.954], [9.327, 5.003, 9.834], [4.083, 9.208, 6.061], [3.862, 5.146, 10.407], [1.245, 5.959, 13.031], [9.804, 0.37, 7.295], [9.576, 7.45, 9.356], [4.896, 7.964, 5.336], [0.142, 5.61, 7.697], [4.504, 1.344, 8.059], [5.552, 1.304, 12.475], [2.785, 5.469, 12.856], [0.369, 1.413, 7.999], [4.37, 0.25, 5.637], [4.13, 5.282, 11.996], [9.456, 5.36, 5.34], [1.162, 7.487, 12.477], [3.315, 7.041, 8.642], [1.832, 8.669, 11.631], [6.412, 0.142, 11.693], [8.207, 6.273, 7.488], [3.06, 4.377, 6.395], [7.349, 2.369, 7.084], [8.151, 10.463, 16.594], [9.653, 5.178, 24.218], [6.156, 7.985, 24.274], [7.943, 10.257, 20.07], [0.906, 9.136, 23.843], [9.655, 10.428, 24.22], [7.904, 3.885, 23.847], [2.67, 2.716, 16.867], [0.905, 7.666, 22.452], [0.903, 5.141, 22.26], [2.654, 5.178, 24.214], [6.508, 3.724, 19.841], [8.332, 9.211, 18.226], [2.655, 1.302, 22.744], [0.974, 1.056, 18.831], [7.907, 9.135, 23.847], [6.152, 2.735, 24.275], [6.154, 1.299, 22.749], [0.904, 3.886, 23.842], [7.902, 2.414, 22.461], [8.614, 3.838, 17.828], [2.656, 6.552, 22.744], [7.966, 5.034, 20.146], [4.413, 10.391, 22.262], [6.227, 9.02, 20.077], [2.656, 7.988, 24.27], [4.41, 5.142, 22.262], [4.405, 3.886, 23.844], [9.858, 1.372, 16.955], [2.663, 6.277, 20.588], [0.942, 10.106, 20.183], [7.905, 7.665, 22.458], [7.817, 1.285, 14.929], [9.504, 3.376, 15.025], [7.904, 5.138, 22.264], [2.582, 7.506, 18.861], [9.729, 7.649, 18.886], [2.582, 2.397, 19.009], [4.407, 7.666, 22.456], [9.652, 1.3, 22.747], [2.72, 8.973, 20.36], [7.926, 1.288, 18.591], [4.175, 1.232, 15.196], [6.133, 6.218, 20.59], [7.904, 10.389, 22.264], [5.976, 2.165, 18.618], [6.154, 5.176, 24.221], [9.608, 1.055, 20.583], [2.592, 3.788, 20.501], [0.865, 6.29, 18.734], [0.903, 10.391, 22.26], [9.79, 2.305, 18.909], [9.658, 7.987, 24.27], [4.385, 10.144, 20.109], [4.408, 9.136, 23.845], [0.902, 2.415, 22.453], [0.868, 4.916, 20.176], [4.344, 3.417, 18.828], [6.065, 1.03, 20.468], [9.68, 6.34, 20.615], [6.156, 6.549, 22.748], [4.405, 2.416, 22.455], [9.654, 6.55, 22.746], [6.155, 10.426, 24.223], [2.656, 10.428, 24.213], [9.56, 3.781, 20.346], [2.653, 2.738, 24.268], [5.746, 2.962, 16.676], [4.39, 4.893, 20.174], [2.754, 1.021, 20.629], [9.655, 2.737, 24.272], [9.603, 9.034, 20.404], [10.095, 9.925, 15.441], [7.945, 6.508, 18.718], [4.311, 10.143, 16.606], [4.829, 8.842, 15.144], [0.898, 3.554, 18.62], [4.195, 0.938, 18.479], [6.045, 7.434, 18.794], [7.657, 8.976, 15.292], [0.986, 7.799, 15.656], [2.123, 10.251, 16.468], [0.765, 0.851, 15.75], [7.746, 3.025, 14.363], [0.929, 8.8, 18.624], [4.116, 3.013, 15.73], [4.287, 8.84, 18.324], [9.415, 4.836, 16.414], [2.402, 7.287, 16.737], [6.346, 7.693, 15.062], [6.185, 0.198, 17.032], [4.349, 6.27, 18.709], [0.819, 6.008, 14.58], [9.991, 7.376, 16.688], [6.129, 7.197, 16.808], [7.904, 5.367, 15.512]]}, "run_times": ["melt and quench of 2 cells with the learned potential PET-MAD, 64 runs (168 atoms): 2,189 to 7,628 s each on 4 vCPUs (AMD EPYC, Intel Xeon).", "r²SCAN relaxation, 128 runs (168 atoms): 124 to 956 s each on 16 vCPUs (AMD EPYC, Intel Xeon).", "HSE06 single point, 3 runs (168 atoms): 392 to 545 s each on 16 vCPUs (AMD EPYC)."]}